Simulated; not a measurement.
{"formula": "Nb3Ga2", "space_group": "P4/mbm", "property": "vacancy", "of": {"defect": "Nb vacancy", "site": ["Nb", "4h", 0.1758, 0.6758, 0.5], "charge": 0}, "method": {"name": "r²SCAN supercell, relaxed in a fixed cell", "program": "dft", "known_error": "In 25 pure metals the vacancy's energy was 0.3 eV from the measured one on average and up to 1.1 eV off; no alloy or metallic compound was checked, and of magnetic compounds only two oxides, whose O vacancies were 0.3 and 0.9 eV too high."}, "notes": ["It is in a supercell of 60 atoms that repeats every 9.8 Å.", "In the compound the chemical potential of Nb is at most its element's, and wherever it is lower, the vacancy costs less by as much.", "An element's sites are numbered in the order in which the structure lists them."], "structure": {"cell": {"a": 6.904, "c": 3.511}, "sites": [["Nb", "2a", 0, 0, 0], ["Nb", "4h", 0.1758, 0.6758, 0.5], ["Ga", "4g", 0.3746, 0.8746, 0]], "relaxed_in": "r²SCAN", "starting_structure": "a measured one from the Crystallography Open Database"}, "values": {"formation_energy_with_its_atom_put_in_its_element_eV": 3.42, "the_same_with_no_atom_moved_eV": 3.91, "element_as": "bcc Nb (space group Im-3m)", "change_of_net_moment_muB": 0.0}, "ground_state": {"method": "r²SCAN", "program": "dft", "energy_above_hull_meV_per_atom": 0, "magnetic_order": "none"}, "notes_on_the_results": {"notes": ["Of the sites that DFT relaxed, the cheapest is Nb2.", "Relaxing moves the nearest atoms: 6 Ga by 0.12 to 0.31 Å inwards; 4 Nb by 0.04 Å outwards. The only distance that shortens by 0.4 Å or more, to under 3.6 Å, is Ga–Ga, from 3.51 to 2.98 Å.", "A learned potential (PET-OMat) gave DFT its first guesses, and found no other low minimum by pushing the atoms around this vacancy. From the undistorted crystal, DFT reached the same energy. Also relaxed: Nb1 from its first guess, 0.27 eV higher (its largest move is Ga's 0.10 Å); Nb1 from a pushed guess, 0.34 eV higher (its largest move is Ga's 2.60 Å and its shortest new contact is Ga–Ga at 2.72 Å). That comparison is only on the relaxation's coarser k-points."]}, "run_times": {"this_property": ["The learned potential PET-OMat, relaxations of a supercell with a vacancy (59 atoms, 2 defect positions): 38 s on 16 vCPUs (AMD EPYC).", "r²SCAN relaxation in a fixed cell, 4 runs (3×3×3 k-mesh): from 21 s (59 atoms, 5 steps) to 65 s (59 atoms, 6 steps) on 16 vCPUs (AMD EPYC), summing to 2.9 min.", "r²SCAN relaxation in a fixed cell (59 atoms, 3×3×3 k-mesh, 6 steps): 2.4 min on 4 vCPUs (Intel Xeon 6975P-C).", "r²SCAN single point, 7 runs (59 atoms): from 36 s (3×3×3 k-mesh, spin-polarised) to 2.1 min (150 k-points) on 16 vCPUs (AMD EPYC), summing to 8.9 min.", "r²SCAN single point, 6 runs: from 14 s (10 atoms, 900 k-points) to 6.1 min (59 atoms, 3×3×3 k-mesh, spin-polarised) on 4 vCPUs, summing to 11 min.", "Together these used 4.2 vCPU-hours.", "Its runs, timed or not, include those on the perfect crystal, but not any shared ones behind its element's energy."]}}